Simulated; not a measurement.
{"title": "Selective deposition: a molecule's loss from a full layer of HCOOH [formic acid] on bare Cu(111), by H₂O [water]", "notation": "A star marks what is bound to the surface. Where an atom or a bond is called the face's, it may be the layer's.", "scope": "Only a few sorts of loss were searched, and “the by-product” is whatever leaves the layer. The co-reactant has to react within the layer. Any that splits elsewhere on the metal and diffuses in is left out. No other isomer of what leaves was searched.", "series": [{"series": "Selective deposition: a molecule's loss from a layer of HCOOH [formic acid] on each surface, by H₂O [water]", "what_changes": "the surface"}, {"series": "Selective deposition: a molecule's loss from a layer of each inhibitor on bare Cu(111), by H₂O [water]", "what_changes": "the inhibitor"}, {"series": "Selective deposition: a molecule's loss from a layer of HCOOH [formic acid] on bare Cu(111), by each co-reactant", "what_changes": "the co-reactant"}], "method": {"slab": "The slab was cut from the bulk crystal, with 4 atomic layers. The lowest 2 are held at the bulk's places. Its pattern was then repeated in a wider cell. It carries a layer of CHO₂ from HCOOH, held by O–Cu bonds (HCOOH → CHO₂* + ½ H₂), with 10 in the cell, or 6.7 per nm². Learned potentials proposed that packing, and it's full by our own criterion. For each sort of loss up to three molecules were tried, from the half that the potential finds better held (or the nearest pairs, for a disulfide), and the easiest is given. A weaker one may go sooner, and the last ones later. For this record DFT relaxed all but the 54 held atoms of the slab's 148 (Cu₁₀₈C₁₀H₁₀O₂₀), in a periodic cell of 13.08 by 13.08 Å at 120° (1.48 nm²) that is 25 Å high.", "dft": "Plane-wave PAW DFT, with a cutoff of 540 eV (around which the plane waves fade out), a 2×2 mesh of k-points shifted from Γ by 0.5 and 0.5 of a step, Gaussian smearing of 0.2 eV and a dipole correction. Each gas is one molecule in a box, at the same cutoff. Structures were converged on r²SCAN+rVV10's own forces, to 0.03 eV/Å unless a doubt says otherwise, by our optimiser, in which a learned potential only chooses the next point. Each energy is then a single point with a search for lower electronic states, magnetic ones included. The values in optB88-vdW, rev-vdW-DF2 and RPBE are such single points on r²SCAN+rVV10's structures, and not those methods' own minima or saddles. RPBE has no dispersion term, so can put a state that dispersion binds, as it does a large adsorbed molecule, far too high.", "search_for_poses": "The bound state is the lowest unreacted one that the searches for reactions met, so only places near the reacting sites were tried.", "search_for_reactions": "The sorts of reaction were chosen by rule, from the molecule's groups and the face's sites. Each was searched with the potential PET-MAD (PET-MAD-S 1.6, learned from r²SCAN without spin), with D3(BJ) added, from many docked starts at a few sites of each kind, by climbing from half-made bonds and by driving them. DFT followed the likeliest paths of the likeliest sorts, going by their tops and by how firmly their products are held. A product is its own path's, and a lower one may lie at another site. A saddle has a negative curvature in DFT, and was followed down on both sides. No barrier was searched for between the gas, the bound state and a path's own start. A lower path, or another reaction altogether, may exist.", "warnings": "The optimiser's points go through the program's interface for dynamics, which can warn of a trajectory's energy whenever the search jumps to an unrelated structure. A real change of electronic state at a given structure shows against its single point, and is then listed as a doubt.", "states": "All of these are r²SCAN+rVV10's, unless a key names another method. An atom's number is its place in the cell, and a bonded neighbour is any atom within about 1.3 times the sum of the covalent radii, which at a saddle can be a mere contact. Energies count from the surface before the step, with any arriving gas far away. An imaginary wavenumber is from DFT's curvature along a direction that the optimiser's model gave, so its size is a lower limit. Where a molecule has no bound empty level, its LUMO is a state of its box. A d band's centre is taken from 10 eV below the Fermi level to 5 eV above. The dipole is the whole cell's, and is positive where its positive end is on top. Lists of vibrations hold the other atoms still, and so can give a smaller imaginary one. Positions are those of the molecule and the atoms that hold it, with the vacuum along +z."}, "known_errors": ["This method's transition states missed our check against measurements: r²SCAN+rVV10 put 18 of 19, mostly of small molecules on silicon and metals, lower against the gas than experiments do, and was off by 0.38 eV on average (76% of their mean size, or 3.7 decades in a rate at 250 °C), and rev-vdW-DF2 by 0.30 eV (59%). A second check judged r²SCAN+rVV10's mean errors by pass marks that we fixed beforehand. Its measurements are mostly of small molecules, and its desorptions mostly of weakly bound ones, near 200 K. The 55 free-energy barriers to desorption from metals were 22% off, mostly too high, which passes, but is no better than guessing one value for all (rev-vdW-DF2 was 30% off, mostly too low, and misses). Without Au and Ag r²SCAN+rVV10's error is 32%, which would miss. The 31 on bare oxides and graphite were 18% off, which passes (rev-vdW-DF2 was 29% off, and misses). The 20 prefactors of desorption were 1.5 decades off, mostly too high, which only just passes, but is no better than guessing one value for all. The 16 free-energy barriers to a first reaction on metals were 26% off, mostly too low, which misses (rev-vdW-DF2 was 26% off, mostly too low, and misses). The 14 free-energy barriers to a layer's decomposition on metals were 51% off, mostly too high, which misses, and is no better than guessing one value for all (rev-vdW-DF2 was 50% off, and misses). The worst was four times too high, in a perfect layer that left its fragments no free site, and 3 more layers gave no value. The 10 chances that a precursor reacts at a collision were 4.2 decades off, too high in 8, which misses, and is no better than guessing one value for all (rev-vdW-DF2 was 4.0 decades off, too high in 8, and misses). About half of those references are our estimates from the dose that saturates a face, whereas the calculation is for its best site. The 12 chances that H₂ or CH₄ reacts at a collision with a metal were 1.6 decades off, too high in 12, which passes (rev-vdW-DF2 was 1.0 decades off, too high in 10, and passes). The 43 full layers' densities were 27% off, which misses. On metals the outcome was right for 42 of 43 molecules that react on heating, and 18 of 27 that leave whole, which misses. Another 5 of its slowest cases hadn't ended. No rate was checked for a precursor of Mo, Ru or Hf, on a native oxide, or for any precursor on a layer.", "Outside the rates, energies are electronic ones, extrapolated to no smearing, with no zero-point, thermal or entropy terms and no spin–orbit coupling. They hold for this slab and coverage, and the slab's size wasn't varied for this case.", "The layer is one small, perfect patch, and its neighbours' rearranging adds noise to every energy. A molecule beside a gap, a step or an earlier loss may go much sooner. One that has made further bonds to the face or to its neighbours, which this layer leaves out, may go much later.", "These are calculated steps on ideal slabs, and no forecast of whether or where a film grows, even where the methods agree. A rule that we built on such steps called 22 of 50 published cases of selective deposition rightly (44%), where always saying “no selectivity” gets 25."], "doubts": ["Some of these results are doubtful; see the notes after them."], "binding": {"value": {"quantity": "adsorption energy, which is negative where it binds. With its sign turned it's the barrier to desorption, if none lies in the way of adsorption", "eV": {"r²SCAN+rVV10": -0.71, "optB88-vdW": -0.63, "rev-vdW-DF2": -0.58, "RPBE": 0.22}, "agreement": "The slab's 3 methods with dispersion agree on the sign, and span 0.13 eV, or 18% of r²SCAN+rVV10's value. RPBE, without dispersion, has the opposite sign to r²SCAN+rVV10."}, "held_by": "1 bond between its O and the face's Cu and 2 hydrogen bonds between its H and the face's O", "shortest_distances_Å": {"its O to the face's Cu": 2.05, "its H to the face's O": 1.66}, "states": {"the surface alone": {"bonded_neighbours_Å": {"Cu107": "O129 2.19, 9 Cu at 2.42 to 2.55", "O117": "C118 1.28, Cu89 2.12, Cu88 2.13"}, "bader_charges_e": {"Cu107": 0.21, "O117": -1.22}, "work_function_eV": 3.89, "d_band_centres_from_the_fermi_level_eV": {"Cu107": -2.65}, "dipole_e_Å": 0.85}, "the free molecule": {"bonded_neighbours_Å": {"O149": "H150 0.96, H151 0.96", "H150": "O149 0.96"}, "bader_charges_e": {"O149": -1.13, "H150": 0.57}, "homo_lumo_gap_eV": {"r²SCAN+rVV10": 7.22}}, "the bound molecule": {"bonded_neighbours_Å": {"Cu107": "O149 2.05, 9 Cu at 2.49 to 2.58", "O117": "C118 1.26, Cu89 2.04", "O149": "H150 0.98, H151 0.98, Cu107 2.05", "H150": "O149 0.98"}, "bader_charges_e": {"Cu107": 0.21, "O117": -1.24, "O149": -1.22, "H150": 0.65, "sum over the atoms from the gas": 0.07}, "work_function_eV": 3.89, "dipole_e_Å": 0.86}}, "vibrations": {"method": "r²SCAN+rVV10, harmonic, with imaginary wavenumbers written as negative", "moving_atoms": "H2O3", "zero_point_energy_less_the_reactants_eV": 0.15, "wavenumbers_per_cm": [3435, 3404, 1627, 1011, 990, 940, 860, 507, 484, 482, 305, 280, 242, 232, 213]}, "positions_Å": "Cu89 7.23 4.93 12.14; Cu107 5.07 6.23 12.21; O117 7.06 4.34 14.09; C118 7.89 3.55 14.62; O149 5.10 5.99 14.24; H150 5.85 5.40 14.47; H151 4.27 5.51 14.48"}, "reactions": [{"sort": "the group's replacement by the co-reactant", "equation": "CHO₂* + H₂O → HCOOH + OH*", "reacting_bonds": {"where_the_path's_search_began": "at a Cu atom bonded to nine Cu and one O, for the third molecule that was tried", "bonds_to_form": ["H150–O117"], "bonds_to_break": ["O149–H150"], "pairs_that_the_search_drew_together": ["O149–Cu89"], "bonds_free_to_break_or_stay": ["O117–Cu88", "O117–Cu89", "O119–Cu93"]}, "outcome": "One saddle was found on the path.", "values": [{"quantity": "barrier, from the bound molecule to the highest saddle", "eV": {"r²SCAN+rVV10": 0.5, "optB88-vdW": 0.42, "rev-vdW-DF2": 0.4, "RPBE": 0.14}, "agreement": "The slab's 3 methods with dispersion span 0.10 eV, or 20% of r²SCAN+rVV10's value."}, {"quantity": "energy of the highest saddle, from the reactants apart", "eV": {"r²SCAN+rVV10": -0.21, "optB88-vdW": -0.21, "rev-vdW-DF2": -0.18, "RPBE": 0.36}, "agreement": "The slab's 3 methods with dispersion agree on the sign, and span 0.03 eV, or 14% of r²SCAN+rVV10's value. RPBE, without dispersion, has the opposite sign to r²SCAN+rVV10."}, {"quantity": "reaction energy with all the products on the surface, from the reactants apart", "eV": {"r²SCAN+rVV10": -0.22, "optB88-vdW": -0.23, "rev-vdW-DF2": -0.19, "RPBE": 0.3}, "agreement": "The slab's 3 methods with dispersion agree on the sign, and span 0.04 eV, or 18% of r²SCAN+rVV10's value. RPBE, without dispersion, has the opposite sign to r²SCAN+rVV10."}, {"quantity": "reaction energy with the by-product in the gas, from the reactants apart", "eV": {"r²SCAN+rVV10": 0.32, "optB88-vdW": 0.21, "rev-vdW-DF2": 0.16, "RPBE": -0.39}, "agreement": "The slab's 3 methods with dispersion agree on the sign, and span 0.16 eV, or 50% of r²SCAN+rVV10's value. RPBE, without dispersion, has the opposite sign to r²SCAN+rVV10."}, {"quantity": "desorption energy of the by-product, which includes the surface's relaxation afterwards, with no barrier searched for", "eV": {"r²SCAN+rVV10": 0.53, "optB88-vdW": 0.44, "rev-vdW-DF2": 0.35, "RPBE": -0.69}, "agreement": "The slab's 3 methods with dispersion agree on the sign, and span 0.18 eV, or 34% of r²SCAN+rVV10's value. RPBE, without dispersion, has the opposite sign to r²SCAN+rVV10."}], "states": [{"state": "the path's start", "is": "a minimum", "energy_eV": -0.51, "lengths_Å": {"H150–O117": 1.92, "O149–H150": 0.98, "O149–Cu89": 2.94, "O117–Cu88": 2.93, "O117–Cu89": 2.67, "O119–Cu93": 2.82}, "bonded_neighbours_Å": {"Cu88": "9 Cu at 2.41 to 2.53", "Cu89": "9 Cu at 2.42 to 2.53", "Cu93": "O117 2.02, 9 Cu at 2.43 to 2.56", "O117": "C118 1.27, Cu93 2.02", "O119": "C118 1.25, Cu98 2.11", "O149": "H150 0.98, H151 0.98, Cu107 2.15", "H150": "O149 0.98"}, "bader_charges_e": {"Cu88": 0.09, "Cu89": 0.11, "Cu93": 0.21, "O117": -1.23, "O119": -1.22, "O149": -1.21, "H150": 0.62, "sum over the atoms from the gas": 0.06}, "work_function_eV": 3.91, "dipole_e_Å": 0.83, "other_bonds_since_the_reactants": "Cu93–O117, Cu98–O119 and Cu107–O149 formed, and Cu98–O137 and Cu107–O129 parted"}, {"state": "the saddle", "is": "a saddle", "energy_eV": -0.21, "lengths_Å": {"H150–O117": 1.14, "O149–H150": 1.27, "O149–Cu89": 2.57, "O117–Cu88": 2.96, "O117–Cu89": 2.79, "O119–Cu93": 3.55}, "angles_deg": {"O149–H150–O117": 164, "Cu88–O117–H150": 51, "Cu89–O117–H150": 66}, "imaginary_wavenumber_per_cm": 268, "bonded_neighbours_Å": {"Cu88": "O149 2.07, 9 Cu at 2.44 to 2.57", "Cu89": "9 Cu at 2.40 to 2.56", "Cu93": "O117 2.08, 9 Cu at 2.47 to 2.57", "O117": "H150 1.14, C118 1.32, Cu93 2.08", "O119": "C118 1.20", "O149": "H151 0.98, Cu88 2.07, Cu107 2.09", "H150": "O117 1.14"}, "bader_charges_e": {"Cu88": 0.2, "Cu89": 0.14, "Cu93": 0.21, "O117": -1.23, "O119": -1.22, "O149": -1.23, "H150": 0.65}, "work_function_eV": 4.07, "dipole_e_Å": 0.7, "other_bonds_since_the_reactants": "Cu107–O149 formed, and Cu98–O137 and Cu107–O129 parted"}, {"state": "the path's end", "is": "a minimum", "energy_eV": -0.22, "lengths_Å": {"H150–O117": 1.05, "O149–H150": 1.43, "O149–Cu89": 2.51, "O117–Cu88": 3.02, "O117–Cu89": 2.86, "O119–Cu93": 3.7}, "bonded_neighbours_Å": {"Cu88": "O149 2.04, 9 Cu at 2.44 to 2.56", "Cu89": "9 Cu at 2.41 to 2.55", "Cu93": "O117 2.14, 9 Cu at 2.47 to 2.56", "O117": "H150 1.05, C118 1.33, Cu93 2.14", "O119": "C118 1.20", "O149": "H151 0.98, Cu88 2.04, Cu107 2.05", "H150": "O117 1.05"}, "bader_charges_e": {"Cu88": 0.21, "Cu89": 0.15, "Cu93": 0.19, "O117": -1.23, "O119": -1.21, "O149": -1.22, "H150": 0.65}, "work_function_eV": 4.07, "dipole_e_Å": 0.7, "other_bonds_since_the_reactants": "Cu88–O149, Cu93–O117 and Cu107–O149 formed, and Cu98–O137 and Cu107–O129 parted"}, {"state": "the surface after the step", "is": "a minimum", "lengths_Å": {"O149–Cu89": 1.97}, "bonded_neighbours_Å": {"Cu88": "O149 1.97, 9 Cu at 2.41 to 2.61", "Cu89": "O149 1.97, 9 Cu at 2.42 to 2.62", "Cu93": "9 Cu at 2.43 to 2.54", "O149": "H151 0.96, Cu88 1.97, Cu89 1.97, Cu107 1.98"}, "bader_charges_e": {"Cu88": 0.28, "Cu89": 0.27, "Cu93": 0.07, "O149": -1.19}, "work_function_eV": 4.0, "dipole_e_Å": 0.76, "other_bonds_since_the_reactants": "Cu88–O149 and Cu107–O149 formed, and Cu98–O137, Cu99–O115 and Cu107–O129 parted"}, {"state": "the leaving gas", "is": "a molecule of CH₂O₂", "lengths_Å": {"H150–O117": 0.97}, "bonded_neighbours_Å": {"O117": "H150 0.97, C118 1.34", "O119": "C118 1.20", "H150": "O117 0.97"}, "bader_charges_e": {"O117": -1.15, "O119": -1.21, "H150": 0.59}, "homo_lumo_gap_eV": {"r²SCAN+rVV10": 6.06}}], "vibrations_at_its_top": {"method": "r²SCAN+rVV10, harmonic, with imaginary wavenumbers written as negative", "moving_atoms": "CH3O4", "zero_point_energy_less_the_reactants_eV": 0.01, "wavenumbers_per_cm": [3484, 2934, 1774, 1642, 1402, 1294, 1209, 1051, 1020, 995, 894, 717, 609, 481, 439, 263, 252, 221, 201, 178, 140, 102, 90, -261]}, "positions_Å": {"the saddle": "Cu88 5.04 3.75 12.06; Cu89 7.27 4.99 11.97; Cu93 7.29 2.52 12.20; Cu107 5.09 6.22 12.15; O117 7.09 3.25 14.14; C118 7.76 3.17 15.27; O119 8.73 2.47 15.45; H120 7.34 3.82 16.06; O149 5.40 4.90 13.74; H150 6.27 4.05 14.12; H151 4.57 4.84 14.25", "the surface after the step": "Cu88 5.04 3.69 12.11; Cu89 7.31 4.98 12.12; Cu93 7.28 2.49 12.03; Cu107 5.04 6.30 12.11; O149 5.80 4.99 13.38; H151 5.75 4.96 14.34"}}], "rates": {"about": "Rates are by transition-state theory, from each named method's energies on r²SCAN+rVV10's structures, with a value for each temperature. The spread is the range of the methods' logarithms. rev-vdW-DF2 and optB88-vdW are close kin, so their agreement shows little. Gases are ideal, with their translation, rigid rotation, symmetry number and spin. Calculated vibrations are r²SCAN+rVV10's harmonic ones, of the whole molecule and of the surface's light atoms that it engages. A small imaginary one counts as real, and any under 50 cm⁻¹ is raised to that. Every site is taken to cover 0.2 nm², to match the calculated one, to ignore its neighbours and to trap each molecule that strikes it while it's empty. Desorption follows from that by detailed balance. “At once” marks a constant over kT/h, about 10¹³ s⁻¹, where this theory fails and no spread is given. A reaction's rate is how fast an unreacted site is converted for good, if that were its only reaction. A layer's group that leaves as a molecule counts as lost only once it's in the gas. The rate includes the wait for a molecule, so it can't exceed the collisions, and methods that all reach that limit may still differ on the barrier. Tunnelling, other conformers and a weakly bound molecule's free gliding are left out, so the spread isn't the whole error. These are single steps on an ideal face, and not rates of growth.", "celsius": [150, 250, 350, 450], "gas_pressure_Pa": 10, "log10_collisions_with_a_site_per_second": [4.8, 4.7, 4.7, 4.7], "the_whole_molecule": {"vibrations": "calculated", "entropy_of_adsorption_J_per_mol_K_at_250_C_and_1_bar": -164, "desorption": {"log10_prefactor_per_second_at_250_C": 17.1, "arrhenius_activation_energy_eV_at_250_C": {"r²SCAN+rVV10": 0.6, "rev-vdW-DF2": 0.46, "optB88-vdW": 0.51}, "log10_rate_constant_per_second": {"r²SCAN+rVV10": [10.0, 11.4, 12.3, 12.9], "rev-vdW-DF2": [11.6, 12.6, "at once", "at once"], "optB88-vdW": [11.0, 12.2, 13.0, "at once"], "spread": [1.6, 1.2, null, null]}}, "log10_share_of_sites_taken_if_it_did_not_react": {"r²SCAN+rVV10": [-5.2, -6.6, -7.6, -8.2], "rev-vdW-DF2": [-6.8, -7.9, -8.6, -9.2], "optB88-vdW": [-6.2, -7.5, -8.3, -8.9], "spread": [1.6, 1.3, 1.0, 1.0]}}, "reactions": [{"equation": "CHO₂* + H₂O → HCOOH + OH*", "vibrations": "calculated", "over_its_transition_state_from_the_bound_molecule": {"log10_prefactor_per_second_at_250_C": 13.3, "arrhenius_activation_energy_eV_at_250_C": {"r²SCAN+rVV10": 0.39, "rev-vdW-DF2": 0.29, "optB88-vdW": 0.3}, "log10_rate_constant_per_second": {"r²SCAN+rVV10": [8.7, 9.5, 10.1, 10.6], "rev-vdW-DF2": [9.9, 10.5, 10.9, 11.3], "optB88-vdW": [9.7, 10.4, 10.8, 11.2], "spread": [1.2, 1.0, 0.8, 0.7]}}, "log10_reverse_rate_constant_per_second": {"r²SCAN+rVV10": ["at once", "at once", 13.0, 13.0], "rev-vdW-DF2": ["at once", 13.0, 13.0, 12.9], "optB88-vdW": ["at once", 12.9, 12.9, 12.9], "spread": [null, null, 0.1, 0.1]}, "desorption_of_its_by_product": {"log10_prefactor_per_second_at_250_C": 17.4, "arrhenius_activation_energy_eV_at_250_C": {"r²SCAN+rVV10": 0.48}, "log10_rate_constant_per_second": {"r²SCAN+rVV10": [11.6, 12.7, "at once", "at once"], "rev-vdW-DF2": ["at once", "at once", "at once", "at once"], "optB88-vdW": [12.7, "at once", "at once", "at once"]}}, "log10_chance_that_a_colliding_molecule_reacts_before_it_leaves": {"r²SCAN+rVV10": [-2.9, -2.3, -2.3, -2.4], "rev-vdW-DF2": [-1.9, -2.1, -2.4, -2.6], "optB88-vdW": [-1.9, -1.9, -2.2, -2.4], "spread": [1.0, 0.4, 0.2, 0.2]}, "log10_rate_per_site_per_second": {"r²SCAN+rVV10": [1.9, 2.4, 2.4, 2.3], "rev-vdW-DF2": [2.9, 2.6, 2.3, 2.1], "optB88-vdW": [2.9, 2.8, 2.5, 2.3], "spread": [1.0, 0.4, 0.2, 0.2]}}]}, "notes_on_the_results": {"doubts": ["The face has rearranged under the bound molecule, in that 4 of its Cu–O bonds parted. The binding includes that, and no barrier to it was searched for."]}, "run_times": ["r²SCAN+rVV10 relaxation, with the learned potential PET-MAD choosing the steps, 9 runs (146 to 151 atoms): 170 to 902 s each on 16 vCPUs (AMD EPYC, Intel Xeon).", "r²SCAN+rVV10 single point, with a search for lower electronic states, 15 runs (146 to 151 atoms): 818 to 3,057 s each on 16 vCPUs (AMD EPYC, Intel Xeon).", "r²SCAN+rVV10 relaxation of a molecule in the DFT code, with the learned potential PET-MAD choosing the steps, 3 runs (3 to 5 atoms): 14 to 72 s each on 8 vCPUs (AMD EPYC, Intel Xeon).", "r²SCAN+rVV10 single point of a molecule in the DFT code, with a search for lower electronic states, 3 runs (3 to 5 atoms): 15 to 72 s each on 8 vCPUs (AMD EPYC, Intel Xeon).", "search for the step's paths with the learned potential PET-MAD and D3(BJ) (151 atoms): 4,882 s on 32 vCPUs (Intel Xeon).", "r²SCAN+rVV10 search for saddles and their ends in the DFT code, with the learned potential PET-MAD choosing the steps, 2 runs (151 atoms): 1,880 to 4,048 s each on 16 vCPUs (Intel Xeon).", "anneals by molecular dynamics, and relaxations with a learned potential, and not DFT, 2 runs (146 atoms): 20 to 63 s each on one shared H100.", "rev-vdW-DF2 single point of a molecule in the DFT code, with a search for lower electronic states, 3 runs (3 to 5 atoms): 9 to 22 s each on 8 vCPUs (AMD EPYC, Intel Xeon).", "optB88-vdW single point of a molecule in the DFT code, with a search for lower electronic states, 3 runs (3 to 5 atoms): 16 to 24 s each on 8 vCPUs (AMD EPYC, Intel Xeon).", "RPBE single point of a molecule in the DFT code, with a search for lower electronic states, 3 runs (3 to 5 atoms): 6 to 19 s each on 8 vCPUs (AMD EPYC, Intel Xeon).", "rev-vdW-DF2 single point, with a search for lower electronic states (148 atoms): 1,001 s on 16 vCPUs (AMD EPYC).", "optB88-vdW single point, with a search for lower electronic states (148 atoms): 567 s on 16 vCPUs (AMD EPYC).", "RPBE single point, with a search for lower electronic states (148 atoms): 483 s on 16 vCPUs (AMD EPYC).", "rev-vdW-DF2 single points on 4 structures in the DFT code, with a search for lower electronic states, 2 runs (151 atoms): 2,035 to 8,766 s each on 16 vCPUs (AMD EPYC, Intel Xeon).", "optB88-vdW single points on 4 structures in the DFT code, with a search for lower electronic states, 2 runs (151 atoms): 2,468 to 4,689 s each on 16 vCPUs (AMD EPYC, Intel Xeon).", "RPBE single points on 4 structures in the DFT code, with a search for lower electronic states, 2 runs (151 atoms): 1,988 to 2,435 s each on 16 vCPUs (AMD EPYC).", "r²SCAN+rVV10 force constants by finite differences in the DFT code, 7 runs (146 to 151 atoms): 892 to 3,288 s each on 16 vCPUs (AMD EPYC, Intel Xeon).", "r²SCAN+rVV10 force constants by finite differences in the DFT code, 2 runs (3 to 5 atoms): 57 to 90 s each on 8 vCPUs (AMD EPYC)."]}